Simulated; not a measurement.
{"material": "amorphous Ge₃₂Sb₂₀Se₂₈S₂₀", "family": "selector and phase-change alloys", "design": {"base": "Ge", "second": "Sb", "second_percent": 20, "third": "Se", "third_percent": 28, "fourth": "S", "fourth_percent": 20}, "nominal_atomic_percent": {"Ge": 32.0, "S": 20.0, "Sb": 20.0, "Se": 28.0}, "method": "A learned potential (a NEP) cooled 6 melts of about 100 atoms (starting temperature 1200 K) at 0.7 K/ps, under 0.3 GPa, and another, PET-MAD, annealed them. r²SCAN+rVV10 then relaxed each glass's atoms and volume at 0 K. The melts were cooled under a load, which was chosen to bring six trial glasses near their measured densities. So fast a quench leaves more disorder than a real glass has, and the composition may really crystallise or unmix. VASP then calculated the cells in r²SCAN+rVV10 at one k-point, without spin. A cell counts as relaxed if no force is over 0.15 eV/Å. A learned potential proposes how the ions follow a strain or a field, and directions in which it slides are pinned. That can leave one cell's modulus a fifth too high. The moduli are Voigt's averages, an upper bound. Neighbours are counted within 0.4 Å of the sum of their covalent radii but not across four-membered rings, and their means are over the atoms. The mean bond length averages each kind of bond's median. The formation energy is from the elements' crystals and molecules, whose runs had their own cutoff and k-meshes, with no correction. The electrons' responses are plain r²SCAN's. The spectrum is of independent electrons on a finer mesh, with the empty bands raised by HSE06's shift. Tauc's line is fitted where α is 100,000 to 400,000 per cm. The index is at 1550 nm, from that spectrum alone. The index leaves out the defects' absorption, below the Tauc gap or under 0.25 eV in r²SCAN. A nearly gapless cell's index can be a fifth from the others'.", "check_against_measurements": {"summary": "Against measurements on chalcogenide films and glasses, this method's mean error, and its root-mean-square error in a change, were: density 3% low and 4% (32 cases, and 1 with no value); Young's modulus 14% low and 20% (32 cases); index 7% high and 11% (18 cases); dielectric constant κ 4% high and 24% (8 cases, and 2 with no value); Tauc gap 22% low and 29% (27 cases). Over amorphous materials of all sorts, they were 1% high and 2% for 50 bond lengths, and 1% high and 13% for 53 coordination numbers. Between like materials the Tauc gap did no better than predicting no change. There were too few cases to judge dielectric constant κ. No formation energy or thermal conductivity was compared.", "properties": {"density": {"bar": "met", "least_change_taken_as_resolved": "10%"}, "Young's modulus": {"bar": "missed, with an error in a change of 20%, against a bar of 13% and 44% for predicting no change", "least_change_taken_as_resolved": "22%"}, "refractive index": {"bar": "missed, with an error in a change of 11%, against a bar of 3.5% and 22% for predicting no change", "least_change_taken_as_resolved": "13%"}, "mean bond length": {"bar": "missed, with an error in a change of 2.7% among films, against a bar of 2% and 22% for predicting no change", "least_change_taken_as_resolved": "4%"}, "mean coordination number": {"bar": "missed, with an error in a change of 13% (15% among films), against a bar of 10% and 69% for predicting no change", "least_change_taken_as_resolved": "17%"}}, "failed": {"Tauc gap, between like materials": "an error in a change of 29%, against a bar of 9% and 24% for predicting no change"}}, "remarks": ["Tauc's line is fitted to the cells' mean r²SCAN spectrum of independent electrons, raised by that much, where α is 100,000 to 400,000 cm⁻¹."], "density_g_per_cm3": {"mean": 4.624, "standard_error": 0.015, "cells": 6}, "youngs_modulus_gpa": {"mean": 26.789, "standard_error": 0.483, "cells": 6}, "refractive_index": {"mean": 3.437, "standard_error": 0.063, "cells": 4}, "static_dielectric_constant": {"mean": 20.07, "standard_error": 1.391, "cells": 4}, "tauc_gap_ev": {"mean": 0.939, "standard_error": 0.074, "cells": 4}, "mean_coordination": {"mean": 2.86, "standard_error": 0.009, "cells": 6}, "mean_bond_length_angstrom": {"mean": 2.5, "standard_error": 0.004, "cells": 6}, "formation_energy_ev_per_atom": {"mean": -0.126, "standard_error": 0.002, "cells": 6}, "reuss_lower_bound_on_youngs_modulus_gpa": 23.957, "neighbours": {"Ge": {"Ge": {"number": 0.656, "median_distance_angstrom": 2.512}, "S": {"number": 1.042, "median_distance_angstrom": 2.286}, "Sb": {"number": 0.5, "median_distance_angstrom": 2.712}, "Se": {"number": 1.438, "median_distance_angstrom": 2.437}}, "S": {"Ge": {"number": 1.667, "median_distance_angstrom": 2.286}, "Sb": {"number": 0.517, "median_distance_angstrom": 2.509}}, "Sb": {"Ge": {"number": 0.8, "median_distance_angstrom": 2.712}, "S": {"number": 0.517, "median_distance_angstrom": 2.509}, "Sb": {"number": 0.933, "median_distance_angstrom": 2.919}, "Se": {"number": 0.875, "median_distance_angstrom": 2.646}}, "Se": {"Ge": {"number": 1.643, "median_distance_angstrom": 2.437}, "Sb": {"number": 0.625, "median_distance_angstrom": 2.646}}}, "spectrum": {"note": "Near and below the gap it includes the defect states that so fast a quench leaves.", "photon_energy_ev": [0.4, 0.9, 1.4, 1.9, 2.4, 2.9, 3.4, 3.9], "epsilon_2": [0.0, 0.025, 2.603, 6.203, 8.496, 10.286, 11.552, 11.899]}, "notes_on_the_results": {"remarks": ["HSE06's highest filled and lowest empty levels at Γ, which may be a defect's, lie 1.12, 1.27, 1.10, 1.03 eV apart in the cells. It puts the six levels on each side of the gap 0.38 eV further apart, on average, than r²SCAN does.", "The cells' own indices are 3.400, 3.363, 3.618, 3.360, and those cells' mean density is 4.633 g/cm³."]}, "run_times": ["melt and quench on a learned NEP in LAMMPS, and an anneal on PET-MAD-S 1.6, 6 runs (100 atoms): 1,047 to 1,311 s each on 4 vCPUs (AMD EPYC).", "r²SCAN+rVV10 relaxation in VASP, 6 runs (100 atoms): 642 to 1,486 s each on 16 vCPUs (AMD EPYC, Intel Xeon).", "r²SCAN response to a field in VASP, 4 runs (100 atoms): 1,321 to 2,699 s each on 16 vCPUs (AMD EPYC, Intel Xeon).", "r²SCAN+rVV10 force constants in VASP, 4 runs (100 atoms): 485 to 1,225 s each on 16 vCPUs (AMD EPYC, Intel Xeon).", "r²SCAN+rVV10 elastic constants in VASP, 6 runs (100 atoms): 871 to 1,074 s each on 16 vCPUs (AMD EPYC).", "HSE06 levels in VASP, 4 runs (100 atoms): 182 to 209 s each on 16 vCPUs (AMD EPYC, Intel Xeon).", "r²SCAN optical spectrum in VASP, 4 runs (100 atoms): 527 to 717 s each on 16 vCPUs (AMD EPYC, Intel Xeon)."]}